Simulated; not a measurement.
{"formula": "C10H4O2S4", "space_group": "P-1", "property": "band gap", "method": {"name": "HSE06, without phonons or spin–orbit coupling, but for the values that name the coupling", "program": "dft", "known_error": ""}, "notes": ["HSE06's band edges were sought on its k-mesh, at points where the ground state's bands lie at or near their edges, and where its own levels pointed to a narrower gap. So a place that symmetry doesn't fix is usually taken from those bands, and is only rough.", "Coordinates of k are in the reciprocal axes of the conventional cell."], "structure": {"cell": {"a": 7.101, "b": 8.164, "c": 9.364, "alpha": 82.61, "beta": 79.94, "gamma": 70.72}, "sites": [["C", "2i", 0.2224, 0.4179, 0.3132], ["C", "2i", 0.2252, 0.2855, 0.2321], ["C", "2i", 0.2352, 0.5755, 0.2434], ["C", "2i", 0.2372, 0.311, 0.0816], ["C", "2i", 0.2457, 0.6027, 0.0928], ["C", "2i", 0.2454, 0.4703, 0.0116], ["C", "2i", 0.2558, 0.7714, 0.0201], ["C", "2i", 0.2527, 0.8022, 0.8604], ["C", "2i", 0.2569, 0.4982, 0.8522], ["C", "2i", 0.2653, 0.6693, 0.7803], ["H", "2i", 0.2123, 0.3972, 0.4307], ["H", "2i", 0.2184, 0.1609, 0.285], ["H", "2i", 0.2381, 0.6799, 0.3029], ["H", "2i", 0.2411, 0.2076, 0.0184], ["O", "2i", 0.266, 0.8869, 0.0871], ["O", "2i", 0.2585, 0.3858, 0.7765], ["S", "2i", 0.1459, 0.0642, 0.6114], ["S", "2i", 0.2487, 0.0168, 0.8078], ["S", "2i", 0.279, 0.6587, 0.593], ["S", "2i", 0.3645, 0.8681, 0.4991]], "relaxed_in": "r²SCAN+rVV10", "starting_structure": "a measured one from the Crystallography Open Database"}, "values": {"band_gap_eV": 1.79, "gap_type": "indirect, but nearly direct", "valence_top_at": "zone-boundary point k = (0, 0, 0.5)", "conduction_bottom_at": "near k = (0.15, 0.27, −0.38)", "least_direct_gap_eV": 1.81, "least_direct_gap_at": "zone-boundary point k = (0, 0, 0.5)", "band_gap_with_spin_orbit_eV": 1.79}, "ground_state": {"method": "r²SCAN+rVV10", "program": "dft", "energy_above_hull_meV_per_atom": 259, "band_gap_eV": 1.06, "magnetic_order": "none"}, "notes_on_the_results": {"notes": ["At their nearest, the two edges' k-points lie 0.22 Å⁻¹ apart.", "Spin–orbit coupling doesn't change the gap in r²SCAN on this structure, and so is taken not to change HSE06's."]}, "run_times": {"this_property": ["HSE06 single point with band energies (40 atoms, 36 k-points, bands at 7 k-points): 41 s on 32 vCPUs (Intel Xeon).", "r²SCAN single point, 2 runs (40 atoms): 12 s (24 k-points) and 20 s (90 k-points) on 16 vCPUs (Intel Xeon).", "r²SCAN single point with band energies, 3 runs (40 atoms, 24 k-points): from 10 s (bands at 15 k-points) to 30 s (bands at 94 k-points) on 16 vCPUs (Intel Xeon), summing to 62 s.", "r²SCAN+SOC single point with band energies (40 atoms, 24 k-points, with a search for the band edges over many further k-points): 37 s on 16 vCPUs (Intel Xeon).", "Together these used 57 vCPU-minutes.", "Of these, the runs added for a study of the band edges with spin–orbit coupling (methods run: r²SCAN, r²SCAN+SOC) used 35 vCPU-minutes.", "A calculation may also rest on runs that weren't added for it."]}}